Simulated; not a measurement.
{"formula": "V2O4F", "space_group": "Cc", "property": "lattice thermal conductivity", "of": {"temperature_K": 600}, "method": {"name": "the phonons' Boltzmann equation with three-phonon, four-phonon and isotope scattering but none by spins, and wave-like tunnelling between branches, on forces from r²SCAN+U", "program": "The DFT code, phono3py 4.13 and FourPhonon 1.3, with our own scripts for the force constants", "known_error": "Our test against measurement left out runs that failed such a check."}, "notes": ["The crystal is taken as perfectly ordered, and any mixing of its elements on one kind of site, as in a solid solution, would usually lower the conductivity, and greatly if their masses differ widely.", "An element's sites are numbered in the order in which the structure lists them.", "Wavevectors q are in the reciprocal axes of the conventional cell.", "The remaining notes are on the crystal's structure and ground state.", "r²SCAN+U can choose the wrong magnetic order, or give one to a crystal that really has none.", "A U can give moments to a compound with one d electron that really has none, as it does the metal SrVO₃, and VO₂, whose ions really pair."], "caution": "Some of these results are doubtful; see the notes after them.", "values": {"conductivity_W_per_m_K": null}, "structure": {"cell": {"a": 6.966, "b": 8.7, "c": 7.202, "beta": 114.46}, "sites": [["V", "4a", 0, 0.0245, 0], ["V", "4a", 0.004, 0.3373, 0.728], ["O", "4a", 0.0051, 0.0544, 0.2252], ["O", "4a", 0.2085, 0.4473, 0.8687], ["O", "4a", 0.3005, 0.0581, 0.0699], ["O", "4a", 0.4285, 0.2789, 0.3713], ["F", "4a", 0.0853, 0.2072, 0.5765]], "relaxed_in": "r²SCAN+U (U = 1 eV on V)", "starting_structure": "a calculated one from the Alexandria database"}, "ground_state": {"method": "r²SCAN+U", "program": "dft", "energy_above_hull_meV_per_atom": 61, "magnetic_order": "antiferromagnetic"}, "notes_on_the_results": {"notes": ["The conductivity isn't settled, since the fitted force constants miss the harmonic forces by 41.5%, where the limit is 15%. That is a failure of the fit, which in a magnet or a metal can come of the electrons changing their state as the atoms move.", "Its phonons' widths are on average 45.7% of their frequencies, counting none as over 100%, where we trust this perturbation theory only up to 8%. Without four-phonon scattering, whose calculated rates are unsure once they are so high, the mean width would be 28.7%. The solution itself came to 0.69 W/(m K), as a mean over directions. That and the figures below may be far off, and count as no values. In our tests, crystals that were too anharmonic mostly came out at 0.4 to 0.9 times their measured conductivities, but CuI at 4 times. The force constants were fitted to the forces in 70 randomly displaced supercells, with Born charges found by perturbation theory with PBEsol+U, on the crystal as relaxed in that, with a U of 2.4 eV on V.", "By direction, the solution came to 0.75 W/(m K) along a, 0.61 along b and 0.66 along c, and its principal values are 0.61, 0.66 and 0.79. The lowest lies along b.", "The forces are those of the antiferromagnetic state that was calculated, at 0 K. Its spins or orbitals then have less symmetry than the crystal, so the fit averages the force constants over their domains, and misses the harmonic forces by 41.5%. Heat that the spins carry is left out, and so is their scattering of phonons. That scattering would lower the lattice's part, above all where the spins are disordered. In our test at 300 K, MnF₂, MnO and MnTe, and NiO and Fe₂O₃ with a U, came out at 0.7 to 1.4 times their measured conductivities, but Cr₂O₃ at 3.4 times.", "The heat capacity is 2.66 MJ/(m³ K). In displacements as large as classical thermal motion's, the cubic forces are 22% of the harmonic ones. The strongest bonds set that figure, which says little of a loosely held atom. Over all the modes, most of which carry little heat, the phonons' widths are on average 45.7% of their frequencies, and would be 28.7% without four-phonon scattering. Four-phonon collisions make 38% of the scattering of those that carry the heat.", "Half of the heat is carried by phonons below 177 cm⁻¹, and nine tenths below 995, in a spectrum that reaches 1041 and whose widest gap runs from 623 to 845. Half is carried by free paths of over 0.50 nm, in modes that hold 3.8% of the heat capacity. Half is carried by phonons that are faster than 1.7 km/s, and half by those that live longer than 0.36 ps. These medians follow whichever modes still carry the heat, so more scattering can raise them.", "By frequency, in steps of 200 cm⁻¹ from zero, the shares of the heat are 52, 10, 0, 4, 27 and 8%. By branch, counted from the lowest at each wavevector, the first 6 carry 8, 17, 14, 4, 2 and 1%, and the other 36 together 54%.", "These are the 8 modes with the largest shares of the heat on this mesh of 490 wavevectors, each with its number of equivalent wavevectors, its frequency, speed and lifetime, and their joint share: branch 3 at q = (0, 0, 1/7), ×2, 45 cm⁻¹, 6.1 km/s, 0.64 ps, 3.1%; branch 3 at q = (1/7, 0, 0), ×2, 48 cm⁻¹, 6.1 km/s, 0.40 ps, 2.0%; branch 2 at q = (0, 1/5, 0), ×2, 30 cm⁻¹, 4.5 km/s, 0.64 ps, 1.9%; branch 2 at q = (1/7, 0, 0), ×2, 28 cm⁻¹, 3.6 km/s, 0.90 ps, 1.5%; branch 2 at q = (1/7, 0, −1/7), ×2, 32 cm⁻¹, 4.2 km/s, 0.63 ps, 1.5%; branch 2 at q = (1/7, 1/5, −1/7), ×4, 36 cm⁻¹, 3.5 km/s, 0.51 ps, 1.5%; branch 1 at q = (0, 1/5, 0), ×2, 15 cm⁻¹, 3.6 km/s, 0.74 ps, 1.4%; branch 3 at q = (0, 1/5, 0), ×2, 39 cm⁻¹, 4.4 km/s, 0.46 ps, 1.4%. The modes nearest Γ also stand for the longer waves that the mesh misses, so their shares, and those of the lowest frequencies, depend on the mesh. The four-phonon rates are sampled at random, so the lifetime and share of a mode that is scattered mostly that way can be far off.", "It would be 14% higher without four-phonon scattering, the same with one isotope of each element, and the same by relaxation times, which treat every collision as resisting the flow. Tunnelling between modes gives 84% of it, or 0.58 W/(m K), which is left out of the shares of the heat above. In grains of 100 nm, whose walls scatter every phonon, it is 0.69 W/(m K), or 100% as much. That includes 0.58 W/(m K) of tunnelling, which was calculated again with the walls' scattering added to the modes' widths. Of the heat in those grains, tunnelling aside, half is carried below 180 cm⁻¹ and nine tenths below 995, and the lowest three branches carry 39%. With tunnelling, the conductivity within such a grain is 0.75 W/(m K) along a, 0.61 along b and 0.66 along c. Tunnelling isn't calculated again for the mean values without four-phonon scattering and with one isotope of each element, but is held at 0.58 W/(m K).", "By the fitted force constants, the lowest optical mode at Γ is 55 cm⁻¹, with 55% of its kinetic energy on O (21% on O2 and 17% on O3), 33% on V (29% on V2) and 12% on F; and the lowest mode of the waves that double the cell, at q = (1/2, 1/2, 0), is 54 cm⁻¹, with 66% of its kinetic energy on V (56% on V1 and 10% on V2) and 27% on O. A mode can be low because its atoms are heavy, so these shares needn't show which atom is held most loosely.", "At 600 K its phonons are strongly damped. Heat then also shifts their frequencies, which is left out, and can change the value by a third or more.", "In its harmonic spectrum, by frozen waves, a mode at Γ or on the zone's boundary is too soft, beside the calculation's noise, to be sure of its frequency or that it's real."]}, "run_times": {"this_property": ["Drawing of randomly displaced supercells: 3 s on 4 vCPUs (AMD EPYC).", "r²SCAN+U single point, 74 runs (spin-polarised): from 30 s (84 atoms, 6 k-points) to 3.8 min (140 atoms, 12 k-points) on 16 vCPUs, summing to 1.7 h.", "PBEsol+U single point, 3 runs (28 atoms, spin-polarised): from 9 s (24 k-points) to 58 s (120 k-points) on 16 vCPUs (AMD EPYC), summing to 77 s.", "PBEsol+U search for the lowest filling of the orbitals (28 atoms, 8 k-points, spin-polarised, light settings): 23 s on 4 vCPUs (AMD EPYC).", "PBEsol+U relaxation (28 atoms, 24 k-points, spin-polarised, 15 steps): 36 s on 16 vCPUs (AMD EPYC).", "PBEsol+U single point with band energies, 3 runs (28 atoms, 120 k-points, spin-polarised): from 45 s (bands at 15 k-points) to 96 s (bands at 111 k-points) on 16 vCPUs (AMD EPYC), summing to 3.2 min.", "PBEsol+U DFPT permittivity and Born charges with their ground state (28 atoms, 72 k-points, further k-points of its own for the field's response, spin-polarised): 3.5 min on 16 vCPUs (AMD EPYC).", "phono3py and FourPhonon, phonon Boltzmann transport with three-phonon scattering and randomly sampled four-phonon processes, after a fit of force constants to given forces (14 atoms, 490 three-phonon q-points): 7.2 min on 16 vCPUs (AMD EPYC).", "Together these used 31 vCPU-hours."]}}